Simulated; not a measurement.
{"formula": "Ca3MgBr6Cl2", "space_group": "C2/m", "property": "refractive index and optical absorption", "method": {"name": "r²SCAN+rVV10 by independent particles, moved to HSE06's gap, without excitons, local fields, phonons or spin–orbit coupling", "program": "dft", "known_error": "In our tests on 54 crystals with direct gaps over 1.2 eV, it missed the refractive index measured below the gap by 3% on average, while Abbe numbers were about a quarter too high, and absorption near the edge was often only half the measured."}, "notes": ["The onsets rest on HSE06's gap, which is too narrow in such halides, and leave out excitons, which lower a real edge and so take back part of that error. In our tests on five, that gap lay from 1.5 eV under the measured edge of absorption to 0.3 above it.", "The remaining notes are on the crystal's structure and ground state.", "The gap of a halide in r²SCAN+rVV10 is typically 25 to 35% too narrow, by our tests."], "caution": "Some of these results are doubtful; see the notes after them.", "values": {"refractive_index_at_long_wavelengths": 1.77, "electronic_permittivity": 3.14, "refractive_index_at_589_nm": 1.8, "refractive_index_at_589_nm_by_polarisation": {"at 25° from c": 1.79, "along b": 1.81, "at 22° from a": 1.81}, "birefringence_at_long_wavelengths": 0.024, "birefringence_at_589_nm": 0.026, "abbe_number": 37, "onset_of_direct_absorption_at_1_per_μm_eV": 5.74, "onset_above_band_gap_eV": 0.33, "onset_of_direct_absorption_at_10_per_μm_eV": 6.46, "direct_absorption_at_589_nm_per_μm": 0, "efficiency_of_an_ideal_solar_cell_0.5_μm_thick_by_direct_absorption_percent": 0.0}, "structure": {"cell": {"a": 13.918, "b": 8.107, "c": 6.24, "beta": 93.31}, "sites": [["Ca", "2a", 0, 0, 0], ["Ca", "4f", 0.25, 0.25, 0.5], ["Mg", "2d", 0, 0.5, 0.5], ["Br", "4i", 0.3496, 0, 0.7446], ["Br", "8j", 0.0833, 0.2612, 0.7497], ["Cl", "4i", 0.1679, 0, 0.2554]], "relaxed_in": "r²SCAN+rVV10", "starting_structure": "a calculated one from the Alexandria database"}, "ground_state": {"method": "r²SCAN+rVV10", "program": "dft", "energy_above_hull_meV_per_atom": 27, "magnetic_order": "none"}, "notes_on_the_results": {"notes": ["Every transition is moved up by 0.65 eV, which makes the least direct gap 5.41 eV, as in HSE06. That is also its band gap.", "The transition across r²SCAN+rVV10's least direct gap, at Γ, is weak: its Kane energy 2|p|²/m is 0.77 eV, as a mean over polarisations. The first transition at that point whose mean Kane energy is 1 eV or more lies 0.30 eV higher.", "Direct absorption that is under 1 per μm, but can still matter in a thick piece, begins at the least direct gap of 5.41 eV.", "Some polarisation reaches 1 per μm at 5.49 eV, and at 5.89 eV all of them do, a spread of 0.40 eV. The first polarisation lies at 24° from c and the last at 40° from a, 71° apart.", "Up to 12 eV, the mean ε₂, smoothed by 0.1 eV, has a peak of 5.4 at 9.0 eV.", "Spin–orbit coupling, which is left out, narrows the band gap by 0.08 eV, and may move the onsets by as much."]}, "run_times": {"this_property": ["HSE06 single point with band energies (12 atoms, 18 k-points, bands at 5 k-points): 12 s on 16 vCPUs (Intel Xeon).", "r²SCAN+rVV10 single point with independent-particle optics (12 atoms, 48 k-points, 12-point k-mesh for the optics, 126 bands, k·p interpolation between the k-points): 89 s on 4 vCPUs (Intel Xeon).", "r²SCAN+rVV10 single point with independent-particle optics (12 atoms, 48 k-points, 1 k-point for the optics, 50 empty bands): 31 s on 4 vCPUs (Intel Xeon).", "Together these used 11 vCPU-minutes."]}}